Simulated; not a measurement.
{"formula": "Th2N2S", "space_group": "P-3m1", "property": "orbital make-up of the electronic states", "method": {"name": "r²SCAN, with Löwdin's projections of the states", "program": "our DFT code", "known_error": "In our tests on 61 crystals, our DFT code and VASP agreed within 0.05 eV on a centre and 1 point on a share nine times in ten, but another choice of orbitals often changes a share by 10 to 60% of itself, and typically moves a centre by 0.1 eV, or by 0.3 for an early metal's d and 0.7 for a metal's p."}, "notes": ["Our DFT code projects the states on free atoms' orbitals, made orthogonal by Löwdin's method, and our own script averages over energy, so counts and shares are approximate.", "A shell's centre is the mean energy of the middle 80% of its filled states, over all its element's atoms, and its marks are the means around their 10% and 90% points. Its count includes its share of the bonds, so a formally empty shell has one too.", "What a shell has below the lowest energy that is counted, as in the 2s bands of N, O and F, is left out, so its count can be short.", "Energies are from the valence-band top, and states are counted down to −12 eV. A shell may have gaps between its marks, so its centre is a mean and needn't be a level. Weight in a distant band can pull a mark far out, and the centre too.", "The shares of the highest filled and the lowest empty state are means over any states that are degenerate with them. Those within 0.3 eV can differ, since a flatter band nearby can outweigh that state.", "In reality the 5f states of Th are much changed by spin–orbit coupling and by correlation, which are left out, so their figures are only a rough guide.", "The rest of the states lies in shells that aren't named, such as most elements' outer s, or in no orbital, as between the atoms. Most metals' empty p shells aren't projected on, so their neighbours' counts and shares take in part of that weight.", "The d shell of Th is wide enough to take in part of the neighbours' states, so its weight in the filled states can be too high.", "The f shell of Th is empty in the free atom, so its count is mixed in from other states, and its weight in the filled states depends much on the projection.", "r²SCAN puts the empty f levels of Th too low, so their share of the lowest empty states can be too high.", "These states are calculated without spin–orbit coupling, which would split Th 5f and Th 6d.", "The remaining notes are on the crystal's structure and ground state.", "The gap in r²SCAN is typically 20 to 30% too narrow, by our tests."], "structure": {"cell": {"a": 4.017, "c": 6.953}, "sites": [["Th", "2d", "1/3", "2/3", 0.2887], ["N", "2d", "1/3", "2/3", 0.6304], ["S", "1a", 0, 0, 0]], "relaxed_in": "r²SCAN", "starting_structure": "a calculated one from the Materials Project"}, "values": {"filled_shells": {"Th 6d": {"electrons_per_atom": 1.9, "centre_eV": -2.73, "lower_mark_eV": -7.7, "upper_mark_eV": -1.4}, "Th 5f": {"electrons_per_atom": 0.6, "centre_eV": -1.62, "lower_mark_eV": -4.6, "upper_mark_eV": -0.6}, "N 2p": {"electrons_per_atom": 3.9, "centre_eV": -1.84, "lower_mark_eV": -3.2, "upper_mark_eV": -0.7}, "S 3p": {"electrons_per_atom": 4.6, "centre_eV": -2.56, "lower_mark_eV": -3.8, "upper_mark_eV": -1.2}}, "shares_within_0.3_eV_of_the_valence_band_top_percent": {"N 2p": 75, "Th 5f": 14, "Th 6d": 3, "S 3p": 1, "the rest": 7}, "shares_within_0.3_eV_of_the_conduction_band_bottom_percent": {"Th 5f": 45, "Th 6d": 28, "N 2p": 4, "the rest": 23}, "shares_of_the_highest_filled_state_percent": {"N 2p": 76, "Th 5f": 14, "Th 6d": 2, "S 3p": 1, "the rest": 7}, "shares_of_the_lowest_empty_state_percent": {"Th 5f": 43, "Th 6d": 23, "N 2p": 4, "the rest": 29}}, "ground_state": {"method": "r²SCAN", "program": "our DFT code", "energy_above_hull_meV_per_atom": 0, "magnetic_order": "none"}, "run_times": {"this_property": ["Our DFT code, r²SCAN single point with density of states (5 atoms, 196 k-points, 2,048-point k-mesh for the density of states): 30 s on 4 vCPUs (Intel Xeon)."]}}